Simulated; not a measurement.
{"formula": "Ca5Te4S", "space_group": "Immm", "property": "Bader charges", "method": {"name": "r²SCAN+rVV10, with Bader's analysis of the density", "program": "our DFT code", "known_error": "In our tests on over 100 crystals, our DFT code's and VASP's mean charges of an element differed by 0.01 e in the median, and by about 0.3 e at most, in perchlorates, where our DFT code's match a calculation with all the electrons."}, "notes": ["A Bader charge is not an oxidation state: in a salt it's usually smaller, and in an alloy it also counts how the atoms share the space.", "Our own script averages the atoms' charges, and gives any maximum of the density on a bond between two like atoms of a non-metal or metalloid to those atoms.", "The values leave out spin–orbit coupling.", "The remaining notes are on the crystal's structure and ground state.", "The gap in r²SCAN+rVV10 is typically 20 to 30% too narrow, by our tests.", "With spin–orbit coupling a gap in r²SCAN+rVV10 is usually too narrow, so it needn't be nearer the real one than the gap without."], "structure": {"cell": {"a": 4.369, "b": 6.245, "c": 22.054}, "sites": [["Ca", "2a", 0, 0, 0], ["Ca", "4i", 0, 0, 0.2027], ["Ca", "4i", 0, 0, 0.4117], ["Te", "4j", 0.5, 0, 0.0993], ["Te", "4j", 0.5, 0, 0.3052], ["S", "2d", 0.5, 0, 0.5]], "relaxed_in": "r²SCAN+rVV10", "starting_structure": "a calculated one from the Alexandria database"}, "values": {"mean_charges_e": {"Ca": 1.48, "Te": -1.47, "S": -1.56}, "mean_basin_volumes_Å3": {"Ca": 14.5, "Te": 47.7, "S": 37.7}}, "ground_state": {"method": "r²SCAN+rVV10", "program": "our DFT code", "energy_above_hull_meV_per_atom": 41, "magnetic_order": "none"}, "run_times": {"this_property": ["Our DFT code, r²SCAN+rVV10 single point with Bader charges (10 atoms, 120 k-points): 31 s on 4 vCPUs (AMD EPYC)."]}}